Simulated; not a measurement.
{"formula": "LaCrTaO6", "space_group": "P-31c", "property": "band gap", "method": {"name": "HSE06, without phonons or spin–orbit coupling, but for the values that name the coupling", "program": "dft", "known_error": "In our tests on 44 magnetic insulators of 3d metals, HSE06 missed the measured gap, mostly an edge of absorption, by 0.7 eV on average, and was usually too wide."}, "notes": ["The least direct gap is taken within one spin.", "HSE06's band edges were sought on its k-mesh, at points where the ground state's bands lie at or near their edges, and where its own levels pointed to a narrower gap. So a place that symmetry doesn't fix is usually taken from those bands, and is only rough.", "HSE06 can hold up moments and open a false gap in a compound that is really a metal, as many with one d electron or a mixed valence are.", "That is with the moments along c, and is only an estimate, since a magnet's band edges may be other states in the two methods.", "Coordinates of k are in the reciprocal axes of the conventional cell.", "The remaining notes are on the crystal's structure and ground state.", "r²SCAN+U can choose the wrong magnetic order, or give one to a crystal that really has none."], "values": {"band_gap_eV": 2.26, "gap_type": "indirect", "valence_top_at": "near k = (0.3, 0.3, 0.5)", "conduction_bottom_at": "Γ", "least_direct_gap_eV": 2.45, "least_direct_gap_at": "Γ", "band_gap_with_spin_orbit_eV": 2.25, "sizes_of_the_largest_moments_within_atomic_spheres_μB": {"Cr": 1.69}}, "structure": {"cell": {"a": 5.148, "c": 10.386}, "sites": [["La", "2b", 0, 0, 0], ["Cr", "2c", "1/3", "2/3", 0.25], ["Ta", "2d", "2/3", "1/3", 0.25], ["O", "12i", 0.0095, 0.3772, 0.1461]], "relaxed_in": "r²SCAN+U (U = 1 eV on Cr)", "starting_structure": "a calculated one from the Open Quantum Materials Database"}, "ground_state": {"method": "r²SCAN+U", "program": "dft", "energy_above_hull_meV_per_atom": 64, "band_gap_eV": 0.56, "band_gap_with_spin_orbit_eV": 0.55, "magnetic_order": "ferromagnetic"}, "notes_on_the_results": {"notes": ["Both edges belong to the majority spin.", "The gap with spin–orbit coupling is HSE06's, less the 0.01 eV that the coupling takes from the gap in r²SCAN+U on this structure."]}, "run_times": {"this_property": ["HSE06 single point with band energies (18 atoms, 32 k-points, bands at 1 k-point, spin-polarised): 48 s on 16 vCPUs (AMD EPYC)."]}}